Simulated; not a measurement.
{"formula": "Sr2ScInTe5", "space_group": "Cmc2_1", "property": "orbital make-up of the electronic states", "method": {"name": "r²SCAN+rVV10, with Löwdin's projections of the states", "program": "our DFT code", "known_error": "In our tests on 61 crystals, our DFT code and VASP agreed within 0.05 eV on a centre and 1 point on a share nine times in ten, but another choice of orbitals often changes a share by 10 to 60% of itself, and typically moves a centre by 0.1 eV, or by 0.3 for an early metal's d and 0.7 for a metal's p."}, "notes": ["Our DFT code projects the states on free atoms' orbitals, made orthogonal by Löwdin's method, and our own script averages over energy, so counts and shares are approximate.", "A shell's centre is the mean energy of the middle 80% of its filled states, over all its element's atoms, and its marks are the means around their 10% and 90% points. Its count includes its share of the bonds, so a formally empty shell has one too.", "Energies are from the valence-band top, and states are counted down to −17 eV. A shell may have gaps between its marks, so its centre is a mean and needn't be a level. Weight in a distant band can pull a mark far out, and the centre too.", "The shares of the highest filled and the lowest empty state are means over any states that are degenerate with them. Those within 0.3 eV can differ, since a flatter band nearby can outweigh that state.", "The rest of the states lies in shells that aren't named, such as most elements' outer s, or in no orbital, as between the atoms. Most metals' empty p shells aren't projected on, so their neighbours' counts and shares take in part of that weight.", "The empty d shell of Sr is projected on for the shares, and not for the counts.", "The d shells of Sr and Sc are wide enough to take in part of the neighbours' states, so their weight in the filled states can be too high.", "These states are calculated without spin–orbit coupling, which would split In 5p and Te 5p.", "The remaining notes are on the crystal's structure and ground state.", "Without spin–orbit coupling, a narrow gap in r²SCAN+rVV10 of a compound of Sb, Te, Hg or Tl can be too wide as well as too narrow.", "With spin–orbit coupling a gap in r²SCAN+rVV10 is usually too narrow, so it needn't be nearer the real one than the gap without."], "values": {"filled_shells": {"Sc 3d": {"electrons_per_atom": 1.6, "centre_eV": -1.92, "lower_mark_eV": null, "upper_mark_eV": -0.9}, "In 5s": {"electrons_per_atom": 1.1, "centre_eV": -6.27, "lower_mark_eV": -11.4, "upper_mark_eV": -3.4}, "In 5p": {"electrons_per_atom": 1.8, "centre_eV": null, "lower_mark_eV": null, "upper_mark_eV": -1.5}, "Te 5s": {"electrons_per_atom": 1.8, "centre_eV": -10.46, "lower_mark_eV": -11.3, "upper_mark_eV": -8.4}, "Te 5p": {"electrons_per_atom": 4.9, "centre_eV": -1.98, "lower_mark_eV": -3.8, "upper_mark_eV": -0.7}}, "shares_within_0.3_eV_of_the_valence_band_top_percent": {"Te 5p": 89, "Sr 4d": 4, "Sc 3d": 3, "In 5p": 1, "Te 5s": 1, "the rest": 2}, "shares_within_0.3_eV_of_the_conduction_band_bottom_percent": {"Sc 3d": 50, "Te 5p": 13, "In 5s": 12, "Sr 4d": 12, "Te 5s": 3, "In 5p": 2, "the rest": 7}, "shares_of_the_highest_filled_state_percent": {"Te 5p": 88, "Sc 3d": 4, "In 5p": 2, "Sr 4d": 2, "Te 5s": 2, "the rest": 2}, "shares_of_the_lowest_empty_state_percent": {"Sc 3d": 37, "In 5s": 21, "Sr 4d": 15, "Te 5p": 15, "Te 5s": 4, "In 5p": 1, "the rest": 7}}, "structure": {"cell": {"a": 4.373, "b": 19.558, "c": 13.85}, "sites": [["Sr", "4a", 0, 0.1176, 0], ["Sr", "4a", 0, 0.1326, 0.3646], ["Sc", "4a", 0, 0.2113, 0.6581], ["In", "4a", 0, 0.4434, 0.2416], ["Te", "4a", 0, 0.0531, 0.6191], ["Te", "4a", 0, 0.2879, 0.0173], ["Te", "4a", 0, 0.3057, 0.3093], ["Te", "4a", 0, 0.3569, 0.6787], ["Te", "4a", 0, 0.495, 0.9165]], "relaxed_in": "r²SCAN+rVV10", "starting_structure": "a calculated one from the Alexandria database"}, "ground_state": {"method": "r²SCAN+rVV10", "program": "our DFT code", "energy_above_hull_meV_per_atom": 27, "magnetic_order": "none"}, "notes_on_the_results": {"notes": ["Part of In 5p lies far down, among the s bands, which pull its lower mark down to −10.9 eV, and can pull its centre too, which comes out at −4.85 eV, so neither is given as a value.", "Part of Sc 3d lies far down, among the s bands, which pull its lower mark down to −6.3 eV, so that isn't given as a value."]}, "run_times": {"this_property": ["Our DFT code, r²SCAN+rVV10 single point with density of states, 2 runs (18 atoms, 108 k-points, 676-point k-mesh for the density of states): 3.2 to 3.3 min each on 16 vCPUs (AMD EPYC).", "Of these, the runs added for the analysis of the shells (methods run: r²SCAN+rVV10) used 52 vCPU-minutes.", "Of these, the runs added for the analysis of the band edges (methods run: r²SCAN+rVV10) used 53 vCPU-minutes.", "A calculation may also rest on runs that weren't added for it."]}}